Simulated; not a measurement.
{"formula": "Sr3Cu2Fe2O5S2", "space_group": "I4/mmm", "property": "dielectric response", "method": {"name": "r²SCAN finite displacements for the vibrations and the Born charges, by forces and Berry phases, and PBEsol+U (U = 3.5 eV on Fe) perturbation theory for the electronic permittivity, at 0 K, in its magnetic order and averaged over that order's domains", "program": "dft", "known_error": "In our tests on magnetic insulators, nearly all with a U, PBEsol's electronic permittivity on its own structures was typically 17% above the measured one (17 crystals, whose mean errors ran from 5 to 40%), and in CrN, where it stood in as it does here, both permittivities were about 35% above those of one measured film."}, "notes": ["The indices and the reflectance, at normal incidence, hold well below the gap and above the vibrations, and the polarisability is by Clausius and Mossotti's relation. A single permittivity is a mean over directions, and the single index and the reflectance follow from the mean electronic permittivity. The principal indices are listed lowest first, and the birefringence is their spread.", "Tensors have x along a and y in the plane of a and b, and a Born tensor is that of the atom at its site's listed position, with a row for each direction of the field. An element's sites are numbered in the structure's order.", "The listed frequencies are harmonic, at Γ and transverse, with each degenerate set given once. Stability away from Γ wasn't calculated.", "The remaining notes are on the crystal's structure and ground state.", "r²SCAN can choose the wrong magnetic order, or give one to a crystal that really has none."], "caution": "Some of these results are doubtful; see the notes after them.", "structure": {"cell": {"a": 3.901, "c": 26.477}, "sites": [["Sr", "2a", 0, 0, 0], ["Sr", "4e", 0, 0, 0.1414], ["Cu", "4d", 0, 0.5, 0.25], ["Fe", "4e", 0, 0, 0.4291], ["O", "2b", 0, 0, 0.5], ["O", "8g", 0, 0.5, 0.0811], ["S", "4e", 0, 0, 0.3028]], "relaxed_in": "r²SCAN", "starting_structure": "a calculated one from the Materials Project"}, "values": {"static_permittivity": 22.6, "electronic_permittivity": 7.15, "ionic_permittivity": 15.4, "refractive_index": 2.67, "principal_refractive_indices": [2.606, 2.707, 2.707], "birefringence": 0.101, "reflectance_below_the_gap": 0.208, "electronic_polarisability_Å3_per_formula_unit": 32.3, "static_permittivity_tensor": [[23.1, 0, 0], [0, 23.1, 0], [0, 0, 21.4]], "electronic_permittivity_tensor": [[7.33, 0, 0], [0, 7.33, 0], [0, 0, 6.79]], "born_charges_e": [{"site": "Sr1", "mean": 2.53, "tensor": [[2.53, 0, 0], [0, 2.53, 0], [0, 0, 2.54]]}, {"site": "Sr2", "mean": 2.7, "tensor": [[2.47, 0, 0], [0, 2.47, 0], [0, 0, 3.14]]}, {"site": "Cu", "mean": 0.76, "tensor": [[0.94, 0, 0], [0, 0.94, 0], [0, 0, 0.41]]}, {"site": "Fe", "mean": 3.99, "tensor": [[4.43, 0, 0], [0, 4.43, 0], [0, 0, 3.1]]}, {"site": "O1", "mean": -2.18, "tensor": [[-1.65, 0, 0], [0, -1.65, 0], [0, 0, -3.24]]}, {"site": "O2", "mean": -2.78, "tensor": [[-4.02, 0, 0], [0, -2.14, 0], [0, 0, -2.17]]}, {"site": "S", "mean": -2.07, "tensor": [[-2.12, 0, 0], [0, -2.12, 0], [0, 0, -1.97]]}], "infrared_active_frequencies_cm-1": [61, 87, 94, 129, 161, 177, 185, 194, 252, 288, 371, 539, 732], "permittivity_that_each_adds": [0.2, 1.64, 2.51, 1.38, 0.0, 2.43, 0.0, 1.07, 0.98, 3.86, 0.69, 0.58, 0.1], "other_optical_frequencies_cm-1": [70, 90, 95, 139, 178, 228, 237, 240, 266, 283, 289, 461, 534], "highest_polar_longitudinal_frequency_cm-1": 750}, "ground_state": {"method": "r²SCAN", "program": "dft", "energy_above_hull_meV_per_atom": 0, "magnetic_order": "antiferromagnetic"}, "notes_on_the_results": {"notes": ["Perturbation theory here doesn't take r²SCAN with spin, so the electronic permittivity is PBEsol+U's, on the same structure. HSE06 gave no electronic permittivity. The response to a field didn't converge with the k-points of our usual mesh, and no finer one was run. So PBEsol stood in for HSE06, with a U of 3.5 eV on Fe. In our tests PBEsol+U's value was 8 to 34% above HSE06's in seven magnets, and 81% in one with a narrow gap, so it doesn't compare well with another crystal's in HSE06.", "Of the 15.4 that the ions add to the mean permittivity, 3.86 comes from the vibration at 288 cm⁻¹ (kinetic energy 80% O and 17% Fe), 2.51 from that at 94 cm⁻¹ (84% Sr) and 2.43 from that at 177 cm⁻¹ (55% S and 31% Sr). The lowest vibration that adds 0.1 or more is at 61 cm⁻¹ (64% Cu and 22% Sr), and adds 0.20. The polar vibrations' mean frequency, weighted by what each adds and taken over inverse squares, is 138 cm⁻¹.", "The lowest optical vibration's kinetic energy is 64% Cu and 22% Sr, and the highest one's 93% O.", "With so narrow a gap the electronic permittivity can be far off.", "Whether it has a gap depends on its magnetic state, since it is a metal in at least one other that was tried.", "The structure's symmetry forbids piezoelectricity.", "For comparison, the crystal was relaxed again and calculated wholly in PBEsol, with a U of 3.5 eV on Fe. Its volume there is 2.0% smaller. That gives a mean electronic permittivity of 7.20 and a static one of 24.4, with the lowest vibration at 62 cm⁻¹. That relaxation, and any run in PBEsol with phonons or Berry phases, count in this record's times, but not in its values.", "The remaining notes are on the crystal's structure and ground state.", "Without a U, the gap in r²SCAN of a compound with moments on an open d shell can be several times too narrow."]}, "run_times": {"this_property": ["r²SCAN finite-difference Γ-point phonons with their ground state (28 atoms, 60 k-points, spin-polarised): 32 min on 16 vCPUs (AMD EPYC).", "r²SCAN single point with Berry-phase polarisation, 19 runs (28 atoms, 7×7×7 k-mesh, spin-polarised): 6.8 to 23 min each on 16 vCPUs (AMD EPYC), summing to 4.3 h.", "HSE06 single point (28 atoms, 20 k-points, spin-polarised): 99 s on 16 vCPUs (AMD EPYC).", "HSE06 DFPT permittivity and Born charges with their ground state (28 atoms, 20 k-points, spin-polarised): 42 min on 32 vCPUs (AMD EPYC).", "PBEsol+U single point (28 atoms, 20 k-points, spin-polarised): 28 s on 4 vCPUs (AMD EPYC).", "PBEsol+U single point, 3 runs (28 atoms, spin-polarised): from 22 s (100 k-points) to 38 s (160 k-points) on 16 vCPUs (AMD EPYC), summing to 89 s.", "PBEsol+U single point with band energies, 4 runs (28 atoms, 100 k-points, spin-polarised): from 39 s (bands at 29 k-points) to 56 s (bands at 78 k-points) on 16 vCPUs (AMD EPYC), summing to 3.1 min.", "PBEsol+U DFPT permittivity and Born charges with their ground state (28 atoms, 60 k-points, 288-point k-mesh for the field's response in a reduced basis, spin-polarised): 13 min on 32 vCPUs (AMD EPYC).", "PBEsol+U relaxation (28 atoms, 60 k-points, spin-polarised, 6 steps): 32 s on 16 vCPUs (AMD EPYC).", "PBEsol+U DFPT Γ-point phonons, permittivity and Born charges with their ground state (28 atoms, 60 k-points, 288-point k-mesh for the field's response in a reduced basis, spin-polarised): 75 min on 32 vCPUs (AMD EPYC).", "Together these used 150 vCPU-hours."]}}